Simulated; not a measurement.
{"formula": "NaCuF3", "space_group": "P2_1/c", "property": "surface energy and band edges", "of": {"face": "(0 0 1)", "termination": "Na, with F at 0.11 Å beneath it as cut"}, "method": {"name": "r²SCAN on a slab, with HSE06 for the band edges that are marked so", "program": "dft", "known_error": "Magnets with a gap are untested, and on ten faces of other crystals ionisation energies were on average 0.8 eV too low in r²SCAN and 0.4 eV off in HSE06, and up to 1.7 and 1.1 too low."}, "notes": ["The slab was started in the crystal's magnetic order, and no other was tried at the face.", "The moments are sizes, for each element's outermost atoms, however deep those lie. Each is within a sphere whose radius is about 0.4 of its atom's shortest bond, so a change in that bond at the face changes the value by that alone.", "The cut parts a slightly buckled plane of atoms, and a face that ends in the whole plane can have very different values.", "The cut breaks 27.2 Na–F (2.28 to 3.03 Å) and 6.8 Cu–F (2.30 Å) bonds per nm², for the two new faces together.", "The slab's atoms weren't shaken in DFT, so any distortion that orders the orbitals at the face may have been missed. In our tests with a U on six faces whose ions have a choice of orbitals, shaking lowered two surface energies, by 12 and 23%.", "The slab is bare and stoichiometric. A learned potential (PET-OMat) chose its cut and starting positions, from which r²SCAN relaxed it, with its middle held. A reconstruction may have been missed.", "The remaining notes are on the crystal's structure and ground state.", "r²SCAN can choose the wrong magnetic order, or give one to a crystal that really has none."], "caution": "Some of these results are doubtful; see the notes after them.", "values": {"surface_energy_J_per_m2": 0.56, "ionisation_energy_eV": 5.07, "electron_affinity_eV": 4.09, "ionisation_energy_hse06_eV": 6.91, "electron_affinity_hse06_eV": 2.8, "gap_at_face_eV": 0.98, "tensile_surface_stress_averaged_over_directions_N_per_m": 0.0, "outer_atoms_move_out_from_slab_middle_A": {"Na": -0.21}, "moment_within_spheres_of_topmost_atoms_μB": {"Cu": 0.72}, "their_moment_within_spheres_in_the_crystal_μB": {"Cu": 0.73}}, "structure": {"cell": {"a": 5.319, "b": 5.525, "c": 9.337, "beta": 121.98}, "sites": [["Na", "4e", 0.2164, 0.0626, 0.7388], ["Cu", "2a", 0, 0, 0], ["Cu", "2d", 0.5, 0, 0.5], ["F", "4e", 0.1378, 0.2098, 0.4502], ["F", "4e", 0.2183, 0.6898, 0.4321], ["F", "4e", 0.3873, 0.0421, 0.2755]], "relaxed_in": "r²SCAN", "starting_structure": "a calculated one from the Materials Project", "slab": {"atoms": 60, "thickness_A": 23.8, "surface_cell": {"a": 5.32, "b": 5.52, "gamma": 90.0}}}, "ground_state": {"method": "r²SCAN", "program": "dft", "energy_above_hull_meV_per_atom": 0, "magnetic_order": "antiferromagnetic"}, "notes_on_the_results": {"notes": ["Another cut of this face, which the learned potential puts about as low or lower, wasn't calculated to the end or failed a check.", "The remaining notes are on the crystal's structure and ground state.", "Without a U, the gap in r²SCAN of a compound with moments on an open d shell can be several times too narrow."]}, "run_times": {"this_property": ["The learned potential PET-OMat, first guess at the structure, which DFT may not use (20 atoms): 7 s on 4 vCPUs (Intel Xeon).", "The learned potential PET-OMat, screening and relaxations of candidate slabs, 3 runs (at most 96 atoms): from 86 s (1 face) to 4.5 min (14 faces) on 16 vCPUs, summing to 7.6 min.", "r²SCAN relaxation in a fixed cell, 9 runs (spin-polarised, cell with vacuum): from 54 s (40 atoms, 15 k-points, 6 steps) to 7.1 min (60 atoms, 49 k-points, 5 steps) on 16 vCPUs (AMD EPYC), summing to 23 min.", "r²SCAN single point, 17 runs (spin-polarised): from 18 s (20 atoms, 144 k-points) to 17 min (60 atoms, 110 k-points, cell with vacuum) on 16 vCPUs, summing to 41 min.", "r²SCAN single point with band energies, 6 runs (spin-polarised): from 15 s (20 atoms, 90 k-points, bands at 1 k-point) to 9.4 min (60 atoms, 110 k-points, bands at 38 k-points, cell with vacuum) on 16 vCPUs, summing to 22 min.", "HSE06 single point with band energies (20 atoms, 36 k-points, bands at 1 k-point, spin-polarised): 43 s on 16 vCPUs (AMD EPYC).", "HSE06 single point, 4 runs (spin-polarised, cell with vacuum): from 3.2 min (40 atoms, 12 k-points) to 18 min (80 atoms, 6 k-points) on 16 vCPUs, summing to 30 min.", "Together these used 33 vCPU-hours.", "These runs were for 4 cuts of its faces together."]}}